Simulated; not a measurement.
{"formula": "Mg4VPd15", "space_group": "P4/mmm", "property": "magnetic ground state among collinear orders", "method": {"name": "r²SCAN", "program": "dft", "known_error": "On metals of V to Ni other than oxides and halides in our tests, it told rightly whether a magnet has a net moment or is an antiferromagnet in 82 of 96, made strong magnets' net moments 14% too large on average, and gave moments to 13 of 22 that have no magnetic order. Its competing phases and elements may have used any of our builds. Put on one zero, their energies agreed within 0.13 meV per atom in nine of ten, but about one magnetic run in fifty ended in another state."}, "notes": ["The moments are spins alone, and a site's is that within a sphere whose radius is about 0.4 of its atom's shortest bond.", "Plain r²SCAN's moments in the antiferromagnetic metals that we tested were about right where the measured ones are large, but 1 to 2 μB too high where those are about 2 μB or less. Plain r²SCAN also gives moments, small or large, to many metals that have no magnetic order."], "caution": "Some of these results are doubtful; see the notes after them.", "structure": {"cell": {"a": 3.912, "c": 19.653}, "sites": [["Mg", "2g", 0, 0, 0.1987], ["Mg", "2g", 0, 0, 0.3988], ["V", "1a", 0, 0, 0], ["Pd", "1c", 0.5, 0.5, 0], ["Pd", "2e", 0, 0.5, 0.5], ["Pd", "2h", 0.5, 0.5, 0.1972], ["Pd", "2h", 0.5, 0.5, 0.3996], ["Pd", "4i", 0, 0.5, 0.0955], ["Pd", "4i", 0, 0.5, 0.2985]], "relaxed_in": "r²SCAN", "starting_structure": "a calculated one from the Alexandria database"}, "values": {"magnetic_order": "antiferromagnetic", "kind_of_order_is_decided_in_this_method": true, "net_moment_μB_per_formula_unit": 0.0, "site_moments_μB": {"V": [1.63, -1.63]}, "list_of_orders": [{"order": "the ground state's order (spins opposed in all of the V–V pairs at 3.90 Å and all at 19.71 Å)", "energy_meV_per_magnetic_atom": -90}, {"order": "spins opposed in all of the V–V pairs at 3.90 Å and none at 19.71 Å", "energy_meV_per_magnetic_atom": -80}, {"order": "spins opposed in half of the V–V pairs at 3.90 Å and all at 19.71 Å (1.3 μB on V)", "energy_meV_per_magnetic_atom": -8.7}, {"order": "spins opposed in half of the V–V pairs at 3.90 Å and none at 19.71 Å (1.3 μB on V)", "energy_meV_per_magnetic_atom": -7.4}, {"order": "parallel spins (1.0 μB on V)", "energy_meV_per_magnetic_atom": 0}]}, "ground_state": {"method": "r²SCAN", "program": "dft", "energy_above_hull_meV_per_atom": 9}, "notes_on_the_results": {"notes": ["By their coarse meshes of k-points, the list's energies can be several meV off.", "Spins are opposed in all of the V–V pairs at 3.91 Å and in none at 5.53 Å. The spins form alternating (111) layers, 2.7 Å apart.", "This is the lowest state found from eight collinear starts. The list's distances and energies, per V, are from rougher runs with fewer k-points, on the structure relaxed from parallel spins. With the two compared states relaxed and with the full k-points, this state lies 82 meV per V below parallel spins. The list leaves out further states, from +2.9 up."]}}